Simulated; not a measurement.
{"formula": "Mn4N", "space_group": "Pm-3m", "property": "dilute substitutional solute", "of": {"solute": "In"}, "method": {"name": "r²SCAN supercell, relaxed in a fixed cell and corrected for its strain", "program": "dft", "known_error": "In pure non-magnetic metals, plain r²SCAN missed 22 measured heats of solution by 0.13 eV on average and up to 0.5, 32 changes of volume by 0.6 Å³ and up to 3.8, with transition metals' the worst, and 18 bindings with a vacancy by 0.07 eV and up to 0.2, and all three heats at saturation were 0.3 to 0.7 eV too high; no compound was checked; no magnet was checked in this functional."}, "notes": ["One atom of In took the place of one of Mn or N in a ferrimagnetic supercell of 60 atoms that repeats every 9.7 Å, and the atoms were relaxed in the fixed cell. Each of three unlike sites was calculated.", "An element's sites are numbered in the order in which the structure lists them.", "The remaining notes are on the crystal's structure and ground state.", "r²SCAN can give a metal moments that are too large, or that the real one lacks, and can choose the wrong order.", "r²SCAN's large moments on Mn made several metals' volumes over 5% too large in our tests."], "caution": "Some of these results are doubtful; see the notes after them.", "structure": {"cell": {"a": 3.973}, "sites": [["Mn", "1a", 0, 0, 0], ["Mn", "3c", 0, 0.5, 0.5], ["N", "1b", 0.5, 0.5, 0.5]], "relaxed_in": "r²SCAN", "starting_structure": "a calculated one from the Materials Project"}, "values": {"replaces": "Mn", "site": ["Mn", "1a", 0, 0, 0], "heat_of_solution_from_its_element_eV": 0.03, "chemical_potential_of_the_replaced_atom_for_that_heat_from_its_element_eV": -0.04, "heat_of_solution_at_saturation_eV": 0.2, "change_of_volume_Å3_per_solute_atom": 4.4, "solute_moment_μB": -0.2}, "ground_state": {"method": "r²SCAN", "program": "dft", "energy_above_hull_meV_per_atom": 0, "magnetic_order": "ferrimagnetic"}, "notes_on_the_results": {"notes": ["Its heat of solution on Mn1 is 0.03 eV, counted from tetragonal In (space group I4/mmm). That is for the growth of the host that favours the solute most, with a chemical potential, counted from the element at 0 K, of −0.04 eV for Mn, in equilibrium with solid Mn₂N (structure by analogy). The heat would be 2.09 eV on Mn2 and 5.07 eV on N, in the growth that favours each. So those differences needn't be site preferences. The In prefers the site of Mn1 to that of N by 5.22 eV where the host is grown poorest in Mn, and the site of Mn1 to that of N by 5.00 eV where it is poorest in N. At saturation the heat on Mn1 is 0.20 eV, with chemical potentials, counted from the elements at 0 K, of −0.13 eV for In and 0.00 eV for Mn, in equilibrium with solid Mn₃InN (structure by analogy). That heat depends on how stable solid Mn₃InN really is, for which only a predicted structure was used. The higher the heat at saturation, the less dissolves.", "With the In on Mn1, relaxing moves the nearest atoms: 12 Mn by 0.04 Å outwards. The In stays on the site, and as nearest neighbours has 12 Mn at 2.85 Å. By the cell's stress and the host's bulk modulus, each atom of In would swell the crystal by 4.4 Å³, or 35% of a mean atom's volume. The In has a moment of 0.17 μB, against the host's. It changes the crystal's net moment by +4.27 μB.", "On Mn2 the In would change the volume by +11.2 Å³, has next to no moment, and has 2 N at 2.26 Å.", "With the In on N, a check fails. One Mn lies 6.6 Å away, about as far as the supercell reaches, yet its bond to one Mn, which is 4.4 Å from the defect, goes from 2.81 to 2.55 Å. So the distortion may be that of the defect and its copies together, and a lone one's may differ. That bears only on a much dearer site's figure.", "No site between the atoms was calculated. Each cell was relaxed again after the In had been pushed 0.3 Å off its place, so that no symmetry could hold it. That lowered the cell's energy by 1.83 eV for the lone In on N, and the results above are for that form. A lower form may still have been missed. Zero-point motion and the entropy of vibrations are left out.", "The remaining notes are on the crystal's structure and ground state.", "Learned potentials relaxed some other structures of this formula and put them higher, and DFT didn't calculate them, so one may still be lower."]}, "run_times": {"this_property": ["Choice of a supercell: 3 s on 16 vCPUs (AMD EPYC).", "r²SCAN single point, 3 runs (5 atoms, 2,304 k-points, spin-polarised): 45 to 53 s each on 4 vCPUs (AMD EPYC), summing to 2.5 min.", "r²SCAN single point, 3 runs (60 atoms, 192 k-points, spin-polarised): 3.7 to 6.2 min each on 16 vCPUs (AMD EPYC), summing to 14 min.", "r²SCAN single point (60 atoms, 192 k-points, spin-polarised): 7.2 min on 32 vCPUs (AMD EPYC).", "r²SCAN relaxation in a fixed cell, 10 runs (60 atoms, 3×3×3 k-mesh, spin-polarised): from 55 s (4 steps) to 9.7 min (14 steps) on 16 vCPUs, summing to 29 min.", "Together these used 15 vCPU-hours.", "Its runs, timed or not, include those on the perfect crystal, but not any shared ones behind its elements' energies and its competing phases."]}}